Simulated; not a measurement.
{"material": "amorphous As₄₃S₅₇", "nominal_atomic_percent": {"As": 43.0, "S": 57.0}, "how_its_cells_were_made": "A learned potential (a NEP) cooled 6 melts of about 100 atoms (starting temperature 1200 K) at 0.7 K/ps, under 0.3 GPa, and another, PET-MAD, annealed them. VASP, in r²SCAN+rVV10 without spin, then relaxed each glass's atoms and volume at 0 K. The melts were cooled under a load, which was chosen to bring six trial glasses near their measured densities. So fast a quench leaves more disorder than a real glass has, and the composition may really crystallise or unmix.", "cell": "Number 3 of 6. One cell's values scatter about the glass's.", "atoms_in_the_cell": {"As": 42, "S": 56}, "structure": {"method": "A learned potential's quench, last relaxed in r²SCAN+rVV10 by our DFT code.", "cubic_cell_side_angstrom": 13.806, "positions_angstrom": {"As": [[6.35, 12.89, 7.62], [6.79, 4.97, 6.83], [0.37, 12.8, 5.96], [1.35, 2.2, 4.85], [9.8, 0.89, 2.46], [12.02, 4.81, 10.34], [5.88, 3.5, 9.41], [1.74, 6.11, 13.08], [1.58, 10.81, 12.62], [7.83, 9.77, 1.38], [0.9, 13.64, 8.3], [11.11, 4.19, 5.46], [4.53, 0.77, 5.49], [5.64, 5.78, 3.62], [4.38, 10.28, 0.91], [8.94, 1.2, 12.0], [2.53, 0.13, 13.69], [10.17, 9.68, 13.03], [11.16, 7.68, 8.65], [9.67, 10.29, 9.7], [0.14, 13.37, 2.46], [12.74, 3.88, 2.74], [11.78, 11.53, 4.36], [5.15, 11.19, 6.1], [6.69, 1.79, 2.64], [4.74, 3.02, 13.56], [13.49, 7.22, 6.09], [7.59, 0.33, 10.09], [3.02, 9.14, 4.26], [4.01, 6.53, 8.22], [2.88, 3.8, 1.21], [12.24, 6.92, 12.52], [8.08, 7.49, 4.81], [6.32, 11.07, 9.31], [5.71, 6.65, 11.0], [11.77, 10.22, 6.46], [3.4, 9.33, 9.99], [8.34, 11.04, 5.52], [2.01, 3.06, 7.11], [0.72, 6.94, 3.79], [12.09, 0.93, 10.34], [12.49, 1.19, 0.01]], "S": [[2.14, 12.6, 1.7], [3.63, 5.88, 10.39], [2.78, 6.91, 4.78], [2.94, 9.14, 13.36], [7.84, 0.23, 1.47], [12.8, 5.15, 6.75], [9.63, 11.63, 3.76], [4.54, 8.77, 2.57], [3.31, 6.02, 0.92], [12.8, 12.87, 9.3], [1.3, 3.87, 13.37], [12.39, 12.88, 0.83], [5.77, 1.6, 10.61], [0.96, 4.23, 3.89], [3.71, 1.63, 7.46], [5.85, 7.37, 5.32], [13.74, 7.13, 0.35], [8.64, 2.52, 3.54], [0.31, 1.67, 1.67], [8.71, 9.11, 11.39], [9.71, 2.78, 10.51], [13.53, 6.54, 10.63], [11.66, 8.26, 5.27], [5.96, 7.52, 8.87], [6.04, 3.96, 4.96], [12.01, 2.39, 4.24], [11.33, 5.5, 3.67], [7.76, 6.27, 2.94], [9.06, 11.36, 0.29], [8.81, 5.92, 6.31], [0.2, 10.59, 6.7], [1.0, 9.18, 3.25], [6.93, 12.3, 11.14], [3.22, 12.35, 12.24], [11.74, 4.68, 12.58], [6.48, 3.54, 1.13], [0.2, 1.98, 8.03], [10.45, 1.66, 8.95], [3.42, 1.95, 3.95], [4.07, 11.36, 9.17], [10.18, 6.13, 9.95], [11.99, 13.33, 5.77], [11.77, 9.47, 9.97], [6.5, 11.52, 4.31], [10.67, 2.26, 0.81], [8.41, 12.94, 6.79], [4.68, 0.78, 0.27], [6.17, 9.4, 13.64], [1.31, 9.99, 10.53], [2.67, 8.34, 8.07], [6.97, 4.78, 10.96], [9.27, 8.16, 0.66], [3.48, 12.54, 5.4], [10.67, 13.55, 11.77], [9.16, 8.71, 8.15], [7.51, 3.06, 7.86]]}}, "density": {"method": "The volume that VASP's r²SCAN+rVV10 gave after the learned potential's quench.", "known_error": "It was about 4% under the measured density in 32 chalcogenide glasses and films.", "g_per_cm3": 3.12}, "thermal_conductivity": {"method": "Calculated by the harmonic theory of Allen and Feldman, in r²SCAN+rVV10 without spin, by our plane-wave PAW DFT code. That relaxed the cell's atoms again at its volume, to 0.003 eV/Å, and found its force constants by perturbation theory, at 300 eV and Γ. They were interpolated to 4×4×4 wavevectors, with the long-ranged forces of the Born charges. A mode's diffusivity sums its couplings to the others by the heat flux, and we gave that sum's delta function a Gaussian's standard deviation of 0.58 meV, which is four spacings of the lower half of the modes. The modes have Bose–Einstein statistics, and the structure is frozen at every temperature. Anharmonicity, the long free paths of sound waves, any electrons' heat and a film's interfaces are left out.", "known_error": "It usually reads low, and it failed its check on changes. For about 35 chalcogenide glasses and films at room temperature, it gave a median of about 0.75 of the measured value, and 0.6 to 1.15 for eight in ten. Most bulk selenides read about 0.7, as did Ge₂Sb₂Te₅, the best-measured film, while one laboratory's films and two Te-rich glasses mostly read high. It followed the changes among bulk Ge–Ga–Se glasses, but among like tellurides it did worse than assuming none. Other temperatures are unchecked, and many such glasses soften or crystallise below 600 K.", "at_300_k_w_per_m_k": 0.175, "along_x_y_and_z_at_300_k_w_per_m_k": [0.207, 0.174, 0.145], "by_temperature_w_per_m_k": {"100 K": 0.144, "150 K": 0.159, "200 K": 0.168, "250 K": 0.173, "300 K": 0.175, "400 K": 0.179, "500 K": 0.18, "600 K": 0.181}}, "dielectric_response": {"method": "Perturbation theory in r²SCAN+rVV10 by our DFT code, on one shifted k-point, with the ions' part from the harmonic modes at Γ. One soft mode can dominate that part in a cell.", "known_error": "These weren't checked against measurements, and defect levels in a quenched cell's gap can inflate them. In 99 chalcogenide cells the electronic constant was a median 6% above that of a method in VASP, and the static one 9%.", "electronic_dielectric_constant": 6.21, "static_dielectric_constant": 8.77, "mean_born_charges_e": {"As": 1.69, "S": -1.27}}, "run_times": ["r²SCAN+rVV10 relaxation, perturbation theory with a field and Allen–Feldman sums in our DFT code (98 atoms): 560 s on 16 vCPUs (AMD EPYC)."]}